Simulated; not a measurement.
{"formula": "NbSn2", "space_group": "Fddd", "property": "core-level shift in X-ray photoemission", "of": {"line": "Nb 3d", "reference": "niobium, in space group 229"}, "method": {"name": "r²SCAN without spin–orbit coupling, with a core electron lifted to the Fermi level on one atom in a supercell of 36 atoms, and the valence electrons relaxed (ΔSCF). Our own script subtracts the reference crystal's result", "program": "VASP 6.6.1", "known_error": "In our tests on 43 lines of metals it missed the measured shifts by 0.3 eV on average, and Pd's and Pt's in intermetallics were about 0.6 too high."}, "notes": ["A positive shift is a higher binding energy than the reference's. The initial-state part is from the level's depth in the ground state, and the screening part is positive where the hole is screened less well than in the reference. Satellites, vibrations and surfaces are left out.", "The level's depth is from the crystal's own cell, and the screening part from two runs of the supercell with the same settings, with the hole and without. There the hole's atom is a species of its own, and the others may have softer PAW files.", "The reference was calculated at its measured structure."], "caution": "The crystal's structure or ground state is in some doubt; see the notes after the results.", "values": {"binding_energy_from_the_fermi_level_eV": 202.92, "binding_energy_shift_eV": 0.62, "initial_state_part_eV": 0.73, "screening_part_eV": -0.1, "counted_from": "the Fermi level", "reference_counted_from": "the Fermi level"}, "structure": {"origin_choice": 2, "cell": {"a": 5.701, "b": 9.873, "c": 19.209}, "sites": [["Nb", "16g", 0.125, 0.125, 0.2523], ["Sn", "16f", 0.125, 0.2934, 0.125], ["Sn", "16g", 0.125, 0.125, 0.5421]], "relaxed_in": "r²SCAN", "starting_structure": "a measured one from the Crystallography Open Database"}, "ground_state": {"method": "r²SCAN", "program": "our DFT code", "energy_above_hull_meV_per_atom": 0, "magnetic_order": "none"}, "notes_on_the_results": {"notes": ["The remaining notes are on the crystal's structure and ground state.", "Only estimates put some other structures of this formula higher, so one may still be lower. They rest on stored DFT results in our DFT code's r²SCAN+rVV10, shifted by a fit to the scale of our DFT code's r²SCAN. Only the shift depends on structures that a learned potential relaxed."]}, "run_times": {"this_property": ["VASP, r²SCAN ground state with its core levels, 2 runs: 19 s (1 atom, 23×23×23 k-mesh) and 9.1 min (12 atoms, 324 k-points) on 16 vCPUs.", "VASP, r²SCAN ΔSCF core-level binding energy from a ground state and a core-hole run, 2 runs: 7.2 min (27 atoms, 4×4×4 k-mesh) and 13 min (36 atoms, 32 k-points) on 16 vCPUs (AMD EPYC).", "Together these used 7.9 vCPU-hours.", "Its runs, timed or not, include those on its reference."]}}